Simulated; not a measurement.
{"formula": "CrMnRhGe", "space_group": "F-43m", "property": "magnetocrystalline anisotropy and orbital moments", "method": {"name": "r²SCAN with spin–orbit coupling, by second variation with a local stand-in for r²SCAN's exchange–correlation kernel in the spins' response", "program": "dft", "known_error": "We haven't tested its orbital moments against measurements."}, "notes": ["Orbital moments are means over a site's atoms, within atomic spheres, in second variation, and positive where parallel to the atom's spin.", "The finest k-mesh has 729 points, with 43 empty bands and a smearing of 0.1 eV.", "The remaining notes are on the crystal's structure and ground state.", "r²SCAN puts the magnetic metals Cr, Fe and Co too low in energy beside many of their compounds, so one that has been made can seem unstable, most of all where that element is among its competing phases.", "r²SCAN can give a metal moments that are too large, or that the real one lacks, and can choose the wrong order."], "structure": {"cell": {"a": 6.029}, "sites": [["Cr", "4a", 0, 0, 0], ["Mn", "4c", 0.25, 0.25, 0.25], ["Rh", "4b", 0.5, 0.5, 0.5], ["Ge", "4d", 0.75, 0.75, 0.75]], "relaxed_in": "r²SCAN", "starting_structure": "a calculated one from the Alexandria database"}, "values": {"anisotropy_constant_MJ_per_m3": null, "spin_magnetisation_T": 0.34, "orbital_moments_μB": {"spins along a": {"Cr": -0.006, "Mn": 0.012, "Rh": 0.018}}}, "ground_state": {"method": "r²SCAN", "program": "dft", "energy_above_hull_meV_per_atom": 50, "magnetic_order": "ferrimagnetic"}, "notes_on_the_results": {"notes": ["In the calculated order, spins are opposed in all of the Cr–Mn pairs at 2.61 Å. The real crystal's pattern can be another.", "Spin–orbit coupling is added to the collinear state by second variation. In r²SCAN the spin moments within atomic spheres are Cr −2.71, Mn 3.80, Rh 0.40, Ge 0.11 μB.", "The crystal and its order are cubic, so to second order in the coupling no direction is favoured. The fourth-order constant that is left isn't calculated. In a metal it is usually some hundredths of a MJ/m³, but can be much more where an atom has a large orbital moment."]}, "run_times": {"this_property": ["r²SCAN single point with force-theorem magnetic anisotropy (4 atoms, 9×9×9 k-mesh, spin-polarised): 35 s on 4 vCPUs (AMD EPYC)."]}}